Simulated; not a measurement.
{"formula": "Tl2InPaSe4", "space_group": "P2/m", "property": "Bader charges", "method": {"name": "r²SCAN+rVV10, with Bader's analysis of the density", "program": "our DFT code", "known_error": "In our tests on over 100 crystals, our DFT code's and VASP's mean charges of an element differed by 0.01 e in the median, and by about 0.3 e at most, in perchlorates, where our DFT code's match a calculation with all the electrons."}, "notes": ["Sites are numbered by element in the order of the structure's list, and are given only where an element's atoms differ by 0.05 e or more.", "A Bader charge is not an oxidation state: in a salt it's usually smaller, and in an alloy it also counts how the atoms share the space.", "Our own script averages the atoms' charges, and gives any maximum of the density on a bond between two like atoms of a non-metal or metalloid to those atoms.", "Electrons between the atoms, as in an electride, count as an atom's unless the density has a maximum there.", "The values leave out spin–orbit coupling.", "The remaining notes are on the crystal's structure and ground state.", "Few compounds of Pa have been made, so a missing competing phase is likelier than usual.", "A partly filled 5f shell has several states in r²SCAN, and a calculation can end in one that is up to 0.1 eV per atom above the lowest, with another gap and another ranking of the magnetic orders.", "r²SCAN puts the filled 5f levels of protactinium too high and the empty ones too low, which can close a gap.", "r²SCAN+rVV10 can give a metal moments that are too large, or that the real one lacks, and can choose the wrong order."], "caution": "The crystal's structure or ground state is in some doubt; see the notes after the results.", "values": {"mean_charges_e": {"Tl": 0.54, "In": 0.86, "Pa": 2.05, "Se": -1.0}, "charges_of_unlike_sites_e": {"Tl1": 0.59, "Tl2": 0.5, "Se1": -0.95, "Se2": -1.04}, "mean_basin_volumes_Å3": {"Tl": 31.0, "In": 22.0, "Pa": 21.3, "Se": 31.8}}, "structure": {"cell": {"a": 7.488, "b": 4.106, "c": 7.908, "beta": 106.92}, "sites": [["Tl", "1a", 0, 0, 0], ["Tl", "1e", 0.5, 0.5, 0], ["In", "1f", 0, 0.5, 0.5], ["Pa", "1g", 0.5, 0, 0.5], ["Se", "2m", 0.2521, 0, 0.7069], ["Se", "2n", 0.2738, 0.5, 0.2913]], "relaxed_in": "r²SCAN+rVV10", "starting_structure": "a calculated one from the Alexandria database"}, "ground_state": {"method": "r²SCAN+rVV10", "program": "our DFT code", "energy_above_hull_meV_per_atom": 64, "magnetic_order": "antiferromagnetic", "kind_of_order_is_decided_in_this_method": false}, "notes_on_the_results": {"notes": ["The remaining notes are on the crystal's structure and ground state.", "The ground state's moments on protactinium are the spins alone, without the orbital moments that spin–orbit coupling brings. The real moments on protactinium, and their order, may be quite different, or they may vanish.", "The magnetic order is undecided, since the lowest states are too close to rank with confidence."]}, "run_times": {"this_property": ["Our DFT code, r²SCAN+rVV10 single point with Bader charges (16 atoms, 224 k-points, spin-polarised): 36 s on 16 vCPUs (AMD EPYC)."]}}